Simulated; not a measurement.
{"formula": "AgIn3P2Se2", "space_group": "P-4m2", "property": "shifts of the vibrations at Γ with pressure", "method": {"name": "harmonic modes at Γ, from force constants by displacements in r²SCAN+rVV10, in cells with 2% less and more volume, with the shape and atoms relaxed", "program": "The DFT code, with our own scripts for the modes and their slopes", "known_error": "In our tests on 14 insulators without moments, half of 62 measured slopes, all under 10 cm⁻¹ per GPa, were met within 0.4, and nine in ten within 1.1."}, "notes": ["A Grüneisen parameter is −d ln ν/d ln V, and a slope is that times the frequency over the bulk modulus, both at zero pressure and 0 K.", "Under 50 cm⁻¹ neither a Grüneisen parameter nor a slope counts as a value, since a small error in the forces can change them much.", "In our tests, two codes' Grüneisen parameters differed by up to 0.15 for lines above 170 cm⁻¹, and mostly by up to 0.4 for those from 90 to 150, and none under 90 was compared. For a line near 90 cm⁻¹ that pressure softens fast, they were −5.9 and −4.4.", "Polar modes are taken at their transverse frequencies.", "The remaining notes are on the crystal's structure and ground state.", "r²SCAN+rVV10 puts Cu's and Ag's filled d levels too high, so such a compound's gap is typically 0.6 to 1.1 eV too narrow, and can close."], "structure": {"cell": {"a": 4.175, "c": 12.172}, "sites": [["Ag", "1a", 0, 0, 0], ["In", "1d", 0, 0, 0.5], ["In", "2f", 0.5, 0.5, 0.2597], ["P", "2g", 0, 0.5, 0.3795], ["Se", "2g", 0, 0.5, 0.8686]], "relaxed_in": "r²SCAN+rVV10", "starting_structure": "a calculated one, made by putting other elements into a structure from the Materials Project or the Crystallography Open Database and relaxing it with the learned potential PET-OMat"}, "values": {"highest_mode_slope_cm-1_per_GPa": 6.0, "highest_mode_gruneisen_parameter": 1.13, "least_gruneisen_parameter_of_modes_from_50_cm-1": -1.1, "modes": [{"frequency_cm-1": 25, "symmetry": "E", "allowed_in": "Raman and infrared", "gruneisen_parameter": null, "slope_cm-1_per_GPa": null, "kinetic_energy_and_motion": "Ag 53%, Se 25%, In 20%"}, {"frequency_cm-1": 49, "symmetry": "E", "allowed_in": "Raman and infrared", "gruneisen_parameter": null, "slope_cm-1_per_GPa": null, "kinetic_energy_and_motion": "In 76%"}, {"frequency_cm-1": 63, "symmetry": "E", "allowed_in": "Raman and infrared", "gruneisen_parameter": -1.1, "slope_cm-1_per_GPa": -1.2, "kinetic_energy_and_motion": "In 84%"}, {"frequency_cm-1": 97, "symmetry": "A1", "allowed_in": "Raman", "gruneisen_parameter": 1.7, "slope_cm-1_per_GPa": 2.7, "kinetic_energy_and_motion": "In 60%, Se 35%"}, {"frequency_cm-1": 98, "symmetry": "B2", "allowed_in": "Raman and infrared", "gruneisen_parameter": 1.8, "slope_cm-1_per_GPa": 2.9, "kinetic_energy_and_motion": "Ag 66%, In 26%"}, {"frequency_cm-1": 145, "symmetry": "B2", "allowed_in": "Raman and infrared", "gruneisen_parameter": 1.6, "slope_cm-1_per_GPa": 3.8, "kinetic_energy_and_motion": "In 53%, Se 29%, Ag 17%"}, {"frequency_cm-1": 145, "symmetry": "E", "allowed_in": "Raman and infrared", "gruneisen_parameter": 2.7, "slope_cm-1_per_GPa": 6.3, "kinetic_energy_and_motion": "Se 69%, Ag 30%"}, {"frequency_cm-1": 196, "symmetry": "E", "allowed_in": "Raman and infrared", "gruneisen_parameter": 1.63, "slope_cm-1_per_GPa": 5.2, "kinetic_energy_and_motion": "Se 63%, In 36%; stretches In–Se"}, {"frequency_cm-1": 206, "symmetry": "B2", "allowed_in": "Raman and infrared", "gruneisen_parameter": 1.27, "slope_cm-1_per_GPa": 4.2, "kinetic_energy_and_motion": "In 53%, Se 46%; stretches In–Se"}, {"frequency_cm-1": 211, "symmetry": "A1", "allowed_in": "Raman", "gruneisen_parameter": 1.27, "slope_cm-1_per_GPa": 4.3, "kinetic_energy_and_motion": "Se 64%, In 31%; stretches In–Se"}, {"frequency_cm-1": 307, "symmetry": "E", "allowed_in": "Raman and infrared", "gruneisen_parameter": 1.22, "slope_cm-1_per_GPa": 6.0, "kinetic_energy_and_motion": "P 82%, In 18%; stretches In–P"}, {"frequency_cm-1": 316, "symmetry": "E", "allowed_in": "Raman and infrared", "gruneisen_parameter": 1.29, "slope_cm-1_per_GPa": 6.6, "kinetic_energy_and_motion": "P 86%; stretches In–P"}, {"frequency_cm-1": 318, "symmetry": "B2", "allowed_in": "Raman and infrared", "gruneisen_parameter": 1.1, "slope_cm-1_per_GPa": 5.6, "kinetic_energy_and_motion": "P 83%, In 17%; stretches In–P"}, {"frequency_cm-1": 329, "symmetry": "A1", "allowed_in": "Raman", "gruneisen_parameter": 1.13, "slope_cm-1_per_GPa": 6.0, "kinetic_energy_and_motion": "P 91%; stretches In–P"}], "bulk_modulus_GPa": 62, "percent_change_of_axes_for_1_percent_of_volume": {"a": 0.34, "c": 0.33}}, "ground_state": {"method": "r²SCAN+rVV10", "program": "dft", "energy_above_hull_meV_per_atom": 12, "magnetic_order": "none"}, "notes_on_the_results": {"notes": ["A separate calculation of its harmonic spectrum, by frozen waves, found no imaginary mode at its own wavevectors."]}, "run_times": {"this_property": ["r²SCAN+rVV10 relaxation in a fixed cell, 5 runs (8 atoms, 243 k-points): from 9 s (1 step) to 26 s (4 steps) on 16 vCPUs (Intel Xeon), summing to 79 s.", "r²SCAN+rVV10 finite-difference Γ-point phonons with their ground state, 4 runs (8 atoms): from 99 s (243 k-points) to 8.0 min (726 k-points) on 16 vCPUs (Intel Xeon), summing to 19 min.", "Together these used 5.3 vCPU-hours."]}}